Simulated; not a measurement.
{"formula": "MnV2TeO7", "space_group": "P-1", "property": "band gap and magnetic moments under pressure", "method": {"name": "r²SCAN+U (U = 1.7 eV on Mn and 1 eV on V), from cells of slightly less and more volume with the shape and atoms relaxed, at 0 K", "program": "dft", "known_error": "In our tests of r²SCAN on nine mostly stiff crystals without moments, the gap's dE/d ln V was on average 1.0 eV from the measured one and its dE/dP 7 meV per GPa, though a soft crystal's error per GPa can be many times that, and those tests say nothing of a magnet's slopes."}, "notes": ["The slopes leave out spin–orbit coupling, which can change them.", "The remaining notes are on the crystal's structure and ground state.", "In our tests on oxides, the gap in r²SCAN with a U missed measured ones by 0.5 eV on average, and was about as often too wide as too narrow.", "r²SCAN+U can choose the wrong magnetic order, or give one to a crystal that really has none."], "caution": "Some of these results are doubtful; see the notes after them.", "values": {"gap_slope_with_pressure_meV_per_GPa": -0.3, "gap_slope_with_log_volume_eV": 0.02, "least_direct_gap_slope_with_log_volume_eV": -0.18, "log_moment_slope_with_log_volume": 0.04, "hydrostatic_bulk_modulus_GPa": 62.1}, "structure": {"cell": {"a": 6.71, "b": 6.906, "c": 7.843, "alpha": 94.22, "beta": 113.66, "gamma": 114.83}, "sites": [["Mn", "2i", 0.0573, 0.4322, 0.3213], ["V", "2i", 0.0081, 0.0671, 0.8268], ["V", "2i", 0.4737, 0.6129, 0.8306], ["Te", "2i", 0.4452, 0.8088, 0.2143], ["O", "2i", 0.0529, 0.1317, 0.3474], ["O", "2i", 0.1542, 0.7568, 0.2463], ["O", "2i", 0.2345, 0.0911, 0.0852], ["O", "2i", 0.2509, 0.595, 0.6173], ["O", "2i", 0.2888, 0.7251, 0.9417], ["O", "2i", 0.3224, 0.3181, 0.8667], ["O", "2i", 0.3538, 0.5147, 0.2457]], "relaxed_in": "r²SCAN+U (U = 1.7 eV on Mn and 1 eV on V)", "starting_structure": "a measured one from the Crystallography Open Database"}, "ground_state": {"method": "r²SCAN+U", "program": "dft", "energy_above_hull_meV_per_atom": 0, "band_gap_eV": 1.38, "band_gap_with_spin_orbit_eV": 1.37, "magnetic_order": "ferromagnetic"}, "notes_on_the_results": {"notes": ["With 2% less and more volume (steps of 0.02 in ln V), and the shape and atoms relaxed, in the same magnetic order, the pressure changes by +1.29 and −1.19 GPa, which is a bulk modulus of 62.1 GPa. Each 1% of volume changes a by 0.13%, b by 0.28% and c by 0.46%, and the angles too.", "The r²SCAN+U gap changes by −2 meV when squeezed and by −1 meV when stretched, so dE/d ln V is 0.02 eV and dE/dP is −0.3 meV per GPa. The two sides differ, so that slope is rough.", "The least direct gap changes by +3 meV when squeezed and by −4 meV when stretched, so its dE/d ln V is −0.18 eV and its dE/dP is 2.8 meV per GPa.", "The integral of the spin density's size, which is 0.68 μB per atom, changes by −0.08% when squeezed and by +0.07% when stretched, so d ln m/d ln V is 0.04. The net moment doesn't change.", "A slope of under 1 eV in the volume is within the method's error, so even its sign is unsure."]}, "run_times": {"this_property": ["r²SCAN+U relaxation in a fixed cell, 9 runs (22 atoms, 150 k-points, spin-polarised): from 50 s (2 steps) to 2.5 min (7 steps) on 16 vCPUs (AMD EPYC), summing to 16 min.", "r²SCAN+U single point with band energies, 3 runs (22 atoms, 150 k-points, spin-polarised): from 47 s (bands at 70 k-points) to 50 s (bands at 72 k-points) on 16 vCPUs (AMD EPYC), summing to 2.4 min.", "Together these used 4.8 vCPU-hours."]}}